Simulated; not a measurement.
{"formula": "Ca2ZnBiAs", "space_group": "P2_1/m", "property": "dielectric response", "method": {"name": "r²SCAN perturbation theory for the field, and r²SCAN+rVV10 finite displacements for the vibrations, at 0 K", "program": "dft", "known_error": "In our tests against measurements, in r²SCAN, electronic permittivities of main-group and closed-shell compounds were typically 4% too high (65 crystals), and static ones under 20 were 4% off (85, mostly measured at room temperature)."}, "notes": ["In our tests on crystals that have gaps under 1.5 eV and no Pb or Bi, the electronic permittivity was up to 40% off.", "The indices and the reflectance, at normal incidence, hold well below the gap and above the vibrations, and the polarisability is by Clausius and Mossotti's relation. A single permittivity is a mean over directions, and the single index and the reflectance follow from the mean electronic permittivity. The principal indices are listed lowest first, and the birefringence is their spread.", "Tensors have x along a and y in the plane of a and b, and a Born tensor is that of the atom at its site's listed position, with a row for each direction of the field. An element's sites are numbered in the structure's order.", "The listed frequencies are harmonic, at Γ and transverse, with each degenerate set given once. Stability away from Γ wasn't calculated.", "The remaining notes are on the crystal's structure and ground state.", "Without spin–orbit coupling, the gap in r²SCAN+rVV10 of a compound of Pb, Bi or Po can be far wider than the real one, as it is in PbTe and Bi₂Te₃.", "With spin–orbit coupling a gap in r²SCAN+rVV10 is usually too narrow, so it needn't be nearer the real one than the gap without."], "caution": "Some of these results are doubtful; see the notes after them.", "values": {"static_permittivity": 18.8, "electronic_permittivity": 11.5, "ionic_permittivity": 7.33, "refractive_index": 3.39, "principal_refractive_indices": [2.962, 3.362, 3.787], "birefringence": 0.825, "reflectance_below_the_gap": 0.296, "electronic_polarisability_Å3_per_formula_unit": 26.0, "static_permittivity_tensor": [[20.8, 0, 1.6], [0, 20.5, 0], [1.6, 0, 15.1]], "electronic_permittivity_tensor": [[11.0, 0, 0.77], [0, 14.3, 0], [0.77, 0, 9.04]], "born_charges_e": [{"site": "Ca1", "mean": 2.3, "tensor": [[2.26, 0, 0.1], [0, 2.27, 0], [-0.04, 0, 2.38]]}, {"site": "Ca2", "mean": 2.48, "tensor": [[2.4, 0, 0.13], [0, 2.29, 0], [0.2, 0, 2.75]]}, {"site": "Zn", "mean": 1.39, "tensor": [[1.78, 0, 0.66], [0, 2.42, 0], [0.56, 0, -0.04]]}, {"site": "Bi", "mean": -2.88, "tensor": [[-2.52, 0, -0.34], [0, -3.96, 0], [-0.32, 0, -2.15]]}, {"site": "As", "mean": -3.29, "tensor": [[-3.92, 0, -0.54], [0, -3.01, 0], [-0.4, 0, -2.95]]}], "infrared_active_frequencies_cm-1": [74, 76, 85, 102, 103, 147, 157, 178, 188, 199, 222, 267], "permittivity_that_each_adds": [0.13, 0.35, 1.04, 1.59, 0.01, 0.28, 0.56, 0.43, 1.34, 1.09, 0.02, 0.48], "other_optical_frequencies_cm-1": [34, 41, 46, 68, 75, 97, 114, 127, 154, 157, 160, 194, 202, 205, 278], "highest_polar_longitudinal_frequency_cm-1": 287}, "structure": {"cell": {"a": 7.471, "b": 4.366, "c": 8.913, "beta": 105.8}, "sites": [["Ca", "2e", 0.1857, 0.25, 0.3964], ["Ca", "2e", 0.2244, 0.25, 0.9764], ["Zn", "2e", 0.511, 0.25, 0.7321], ["Bi", "2e", 0.7073, 0.25, 0.302], ["As", "2e", 0.8354, 0.25, 0.8213]], "relaxed_in": "r²SCAN+rVV10", "starting_structure": "a calculated one from the Alexandria database"}, "ground_state": {"method": "r²SCAN+rVV10", "program": "dft", "energy_above_hull_meV_per_atom": 63, "magnetic_order": "none"}, "notes_on_the_results": {"notes": ["The least direct gap is only 0.62 eV in r²SCAN+rVV10, whose gaps are usually too narrow, and spin–orbit coupling is left out, so the electronic permittivity and the figures that follow from it may be far off.", "Of the 7.33 that the ions add to the mean permittivity, 1.59 comes from the vibration at 102 cm⁻¹ (kinetic energy 45% Ca, 31% Bi, 12% Zn and 12% As), 1.34 from that at 188 cm⁻¹ (57% Ca and 41% As) and 1.09 from that at 199 cm⁻¹ (57% Ca and 43% As). The lowest vibration that adds 0.1 or more is at 74 cm⁻¹ (38% As, 26% Ca, 24% Bi and 12% Zn), and adds 0.13. The polar vibrations' mean frequency, weighted by what each adds and taken over inverse squares, is 121 cm⁻¹.", "The lowest optical vibration's kinetic energy is 63% Bi, 20% As and 13% Ca, and the highest one's 48% Zn and 44% As.", "The structure's symmetry forbids piezoelectricity."]}, "run_times": {"this_property": ["r²SCAN+rVV10 finite-difference Γ-point phonons with their ground state (10 atoms, 140 k-points): 86 s on 16 vCPUs (AMD EPYC).", "r²SCAN DFPT permittivity and Born charges with their ground state (10 atoms, 140 k-points, further k-points of its own for the field's response): 3.4 min on 16 vCPUs (AMD EPYC).", "Together these used 77 vCPU-minutes."]}}